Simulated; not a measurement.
{"case": "Sb in place of As or P at the interface of In₀.₅Al₀.₅As on InP(001)", "method": "The results below are calculated by density functional theory, and not measured. Each follows the name of its functional. The learned potential PET-MAD relaxed 72 starting structures. From its lowest, r²SCAN in our DFT code (PAW, 500 eV, Gaussian smearing of 0.1 eV) relaxed 6 to 0.02 eV/Å on a shifted 3×3 k-mesh, and gave the listed sites' values on 5×5. The cell keeps the clean superlattice's size. HSE06, also in our DFT code, ran on the whole cell at r²SCAN's structures. Its value is its difference from r²SCAN on 2×2, added to r²SCAN's. Taking that on 2×2 with another shift instead moves the energies and shifts that are given by up to 0.01 eV. Band edges are the bulk crystal's in the same functional, placed in the cell by the potential at its atoms. For the lower density, only each region's lowest site, and any undistorted rival of a distorted one, were relaxed again by r²SCAN in a wider cell, with spin where they had it and values on 3×3. The meshes leave a change of under about 0.03 eV between the densities unresolved. A site has spin only where a moment is given. Nothing has spin–orbit coupling.", "check_against_measurements": "Eight partition energies, of B, P and As between Si or Ge and SiGe and of Be and Zn at junctions on GaAs and InP, were compared with values worked out from measured concentrations, after scaling to the measured alloy where that differed. r²SCAN had the preferred side right in all eight and missed them by 0.05 eV (root mean square), and HSE06 by 0.07 eV, against 0.12 eV for guessing no preference. Arsenic was tested only against Ge, and the values on Si are means over two ordered alloys, of which that with 25% Ge gave P no preference. No measurement tested the segregation energies to the interface itself, the shifts, the offsets, any interstitial, any other dopant or host, or any other sort of junction.", "numerical_checks": "In 13 cases at such junctions, r²SCAN single points in VASP came within 0.02 eV of our DFT code's for one segregation energy each and any shift, and a finer k-mesh moved those by up to 0.02 eV. A longer search found no lower site for that energy. In eight more, with Li, Na, Cu, Br, Tl, Pb, Sc and Cd, r²SCAN in VASP came within 0.03 eV.", "limits": "This is one ordered interface at 0 K, with one dopant atom in each cell. It has no steps, dislocations, vacancies, clusters or second phases, which can dominate a real sample, and nothing tests whether so much of the dopant would dissolve.", "interface": "Calculated figures here are r²SCAN's, unless another method is named. The cell is a coherent (001) superlattice of 28 Å of InP and 31 Å of In₀.₅Al₀.₅As, in the zinc-blende structure, at r²SCAN's lattice constant of InP (a = 5.907 Å). The In₀.₅Al₀.₅As is stretched by 0.4% in the plane. The In₀.₅Al₀.₅As is an ordered stand-in for the random alloy, in which every As has two In and two Al neighbours. Its cations have the CuAu order, along an axis in the interface's plane. At both interfaces the InP ends in In, which bonds to As. The atoms and the period were relaxed in r²SCAN from the ideal lattice's sites. No intermixed or stepped interface was tried, and there are no dislocations.", "definitions": "The segregation energy is that of the cell with Sb on the lowest site found at the interface, less that with it on the lowest found in one side's interior, both in place of As or P. It is negative where the dopant prefers the interface, which reaches from about 5.4 Å under the boundary to 3.0 Å over it. The boundary is the height at which InP, below, meets In₀.₅Al₀.₅As. The energies in sites count from that lowest site at the interface. Every cell is neutral and has one dopant, so in an interior too the dopants form a sheet. Its carriers can pass to the other side, 1 to 2 nm away, so that reference isn't a bulk crystal's at a set Fermi level. The shift is the rise that the dopant gives to the bands of In₀.₅Al₀.₅As against those of InP, from the electrostatic potential at each side's deep atoms, followed along its slope to the boundary. Only one of the cell's two interfaces is doped. An offset is the edge of In₀.₅Al₀.₅As less that of InP. Sites that replace different atoms are compared at the chemical potentials that the crystals InP, InAs and AlAs set. It wasn't tried in place of In or Al or as an interstitial, where it may lie lower.", "dopant_density_in_1e14_per_cm2": 1.43, "segregation_energy_eV": {"from the interior of InP": {"r2SCAN": -0.02, "HSE06": -0.03}, "from the interior of In₀.₅Al₀.₅As": {"r2SCAN": -0.06, "HSE06": -0.05}}, "band_offset_shift_eV": {"r2SCAN": -0.01, "HSE06": -0.01}, "lowest_site_at_the_interface": {"relaxed_in": "r2SCAN", "place": "the second atomic layer of InP", "sort": "in place of P", "height_over_the_boundary_A": -2.3, "neighbours": "4 In at 2.74 to 2.75 Å", "replaces_atom": 69}, "partition_energy_eV": {"inside In₀.₅Al₀.₅As less inside InP": {"r2SCAN": 0.04, "HSE06": 0.03}}, "band_offsets_eV": {"r2SCAN": {"clean": {"valence": 0.15, "conduction": 0.27}, "doped": {"valence": 0.14, "conduction": 0.26}}, "HSE06": {"clean": {"valence": 0.19, "conduction": 0.25}, "doped": {"valence": 0.18, "conduction": 0.24}}}, "at_a_lower_density_in_r2SCAN": {"dopant_density_in_1e14_per_cm2": 0.72, "segregation_energy_eV": {"from the interior of InP": -0.02, "from the interior of In₀.₅Al₀.₅As": -0.09}, "band_offset_shift_eV": 0.0, "neighbours_at_the_interface": "4 In at 2.75 to 2.76 Å"}, "sites": [{"relaxed_in": "r2SCAN", "place": "the interior of InP", "sort": "in place of P", "height_over_the_boundary_A": -14.1, "neighbours": "4 In at 2.74 Å", "replaces_atom": 37, "counts_as_the_interface": false, "energy_eV": {"r2SCAN": 0.02, "HSE06": 0.03}}, {"relaxed_in": "r2SCAN", "place": "the sixth atomic layer of InP", "sort": "in place of P", "height_over_the_boundary_A": -8.2, "neighbours": "4 In at 2.74 Å", "replaces_atom": 53, "counts_as_the_interface": false, "energy_eV": {"r2SCAN": 0.02}}, {"relaxed_in": "r2SCAN", "place": "the fourth atomic layer of InP", "sort": "in place of P", "height_over_the_boundary_A": -5.2, "neighbours": "4 In at 2.74 Å", "replaces_atom": 61, "counts_as_the_interface": true, "energy_eV": {"r2SCAN": 0.02, "HSE06": 0.02}, "band_offset_shift_eV": {"r2SCAN": 0.0, "HSE06": 0.0}}, {"relaxed_in": "r2SCAN", "place": "the second atomic layer of InP", "sort": "in place of P", "height_over_the_boundary_A": -2.3, "neighbours": "4 In at 2.74 to 2.75 Å", "replaces_atom": 69, "counts_as_the_interface": true, "energy_eV": {"r2SCAN": 0.0, "HSE06": 0.0}, "band_offset_shift_eV": {"r2SCAN": -0.01, "HSE06": -0.01}}, {"relaxed_in": "r2SCAN", "place": "the first atomic layer of In₀.₅Al₀.₅As", "sort": "in place of As", "height_over_the_boundary_A": 0.8, "neighbours": "1 Al at 2.62 Å and 3 In at 2.74 to 2.75 Å", "replaces_atom": 77, "counts_as_the_interface": true, "energy_eV": {"r2SCAN": 0.04}, "band_offset_shift_eV": {"r2SCAN": 0.0}}, {"relaxed_in": "r2SCAN", "place": "the interior of In₀.₅Al₀.₅As", "sort": "in place of As", "height_over_the_boundary_A": 15.4, "neighbours": "2 Al at 2.63 Å and 2 In at 2.75 Å", "replaces_atom": 117, "counts_as_the_interface": false, "energy_eV": {"r2SCAN": 0.06, "HSE06": 0.05}}], "change_in_an_electrons_potential_energy": {"about": "In r²SCAN, with the dopant on that lowest site: the median over the other atoms in slices of 4 Å, against the deep atoms of InP.", "height_over_the_boundary_A": [-26, -22, -19, -14, -10, -6, -2, 2, 6, 10, 14, 18, 22, 26, 29], "eV": [0.0, 0.0, 0.0, 0.0, 0.0, -0.01, 0.01, -0.01, 0.0, 0.0, 0.0, 0.0, 0.0, 0.0, 0.0]}, "structures": {"about": "Cartesian positions in Å, both relaxed in r²SCAN. The doped one has the lowest site at the interface, and began from PET-MAD's relaxed structure. Atoms count from 1.", "cell": [[8.3534, 0.0, 0.0], [0.0, 8.3534, 0.0], [0.0, 0.0, 59.0332]], "boundary_z": 28.12, "clean": ["In 0.000 0.000 0.766", "In 4.176 4.177 0.767", "In 4.176 0.000 0.718", "In 0.000 4.177 0.719", "P 2.099 0.019 2.221", "P 6.276 4.196 2.221", "P 6.253 -0.020 2.221", "P 2.077 4.157 2.221", "In 2.088 2.088 3.719", "In 6.265 6.265 3.718", "In 2.088 6.265 3.680", "In 6.264 2.088 3.680", "P 4.185 2.090 5.176", "P 0.009 6.267 5.176", "P 4.167 6.262 5.176", "P -0.010 2.085 5.176", "In 0.000 -0.001 6.655", "In 4.176 4.176 6.655", "In 4.176 -0.001 6.650", "In 0.000 4.176 6.650", "P 2.089 0.001 8.129", "P 6.266 4.178 8.129", "P 6.264 -0.003 8.129", "P 2.087 4.174 8.129", "In 2.088 2.087 9.608", "In 6.265 6.264 9.608", "In 2.088 6.264 9.604", "In 6.265 2.088 9.604", "P 4.177 2.088 11.083", "P 0.001 6.264 11.083", "P 4.176 6.264 11.083", "P -0.001 2.087 11.083", "In 0.000 -0.001 12.560", "In 4.176 4.176 12.560", "In 4.176 -0.001 12.559", "In 0.000 4.176 12.560", "P 2.088 -0.001 14.036", "P 6.265 4.176 14.036", "P 6.265 -0.001 14.036", "P 2.088 4.176 14.036", "In 2.088 2.087 15.513", "In 6.265 6.264 15.513", "In 2.088 6.264 15.513", "In 6.265 2.087 15.513", "P 4.176 2.086 16.990", "P -0.001 6.263 16.990", "P 4.177 6.265 16.990", "P 0.000 2.088 16.990", "In 0.000 -0.001 18.464", "In 4.176 4.176 18.464", "In 4.176 -0.001 18.468", "In 0.000 4.176 18.468", "P 2.086 -0.002 19.943", "P 6.263 4.175 19.943", "P 6.267 0.000 19.943", "P 2.090 4.177 19.943", "In 2.088 2.088 21.418", "In 6.264 6.264 21.417", "In 2.088 6.264 21.422", "In 6.265 2.088 21.422", "P 4.174 2.079 22.897", "P -0.003 6.255 22.897", "P 4.179 6.274 22.897", "P 0.002 2.097 22.897", "In -0.001 0.000 24.354", "In 4.176 4.176 24.354", "In 4.176 0.000 24.392", "In -0.001 4.176 24.392", "P 2.068 -0.012 25.852", "P 6.245 4.165 25.852", "P 6.284 0.011 25.852", "P 2.107 4.188 25.852", "In 2.088 2.088 27.306", "In 6.265 6.265 27.306", "In 2.088 6.265 27.354", "In 6.265 2.089 27.354", "As 4.153 1.977 28.913", "As -0.024 6.154 28.913", "As 4.200 6.378 28.913", "As 0.023 2.201 28.913", "In -0.002 0.001 30.344", "In 4.175 4.177 30.344", "Al 4.175 0.001 30.388", "Al -0.001 4.178 30.387", "As 2.166 -0.110 31.831", "As 6.343 4.067 31.831", "As 6.185 0.112 31.831", "As 2.008 4.288 31.831", "In 2.087 2.089 33.275", "In 6.264 6.266 33.275", "Al 2.087 6.266 33.315", "Al 6.264 2.090 33.315", "As 4.255 1.998 34.761", "As 0.078 6.175 34.761", "As 4.096 6.358 34.762", "As -0.080 2.182 34.761", "In -0.001 0.002 36.224", "In 4.175 4.178 36.224", "Al 4.176 0.001 36.229", "Al -0.001 4.178 36.229", "As 2.175 -0.090 37.692", "As 6.352 4.086 37.692", "As 6.176 0.093 37.692", "As 1.999 4.270 37.692", "In 2.087 2.089 39.155", "In 6.264 6.266 39.155", "Al 2.087 6.266 39.159", "Al 6.264 2.089 39.159", "As 4.264 2.000 40.622", "As 0.087 6.177 40.622", "As 4.087 6.356 40.622", "As -0.089 2.179 40.622", "In -0.001 0.001 42.087", "In 4.175 4.178 42.088", "Al 4.176 0.002 42.088", "Al -0.001 4.178 42.088", "As 2.177 -0.088 43.553", "As 6.353 4.088 43.553", "As 6.175 0.091 43.553", "As 1.998 4.267 43.553", "In 2.087 2.090 45.018", "In 6.264 6.266 45.018", "Al 2.087 6.266 45.018", "Al 6.264 2.089 45.018", "As 4.265 2.001 46.483", "As 0.089 6.177 46.483", "As 4.086 6.354 46.484", "As -0.090 2.177 46.484", "In -0.001 0.000 47.951", "In 4.176 4.177 47.951", "Al 4.176 0.001 47.947", "Al -0.001 4.177 47.947", "As 2.179 -0.087 49.414", "As 6.356 4.089 49.414", "As 6.173 0.089 49.414", "As 1.996 4.266 49.414", "In 2.088 2.089 50.882", "In 6.264 6.266 50.881", "Al 2.088 6.266 50.877", "Al 6.264 2.089 50.877", "As 4.268 2.009 52.344", "As 0.091 6.186 52.344", "As 4.085 6.345 52.344", "As -0.092 2.168 52.344", "In 0.000 0.000 53.831", "In 4.176 4.177 53.831", "Al 4.176 0.000 53.791", "Al -0.001 4.177 53.791", "As 2.198 -0.079 55.275", "As 6.375 4.098 55.275", "As 6.154 0.079 55.275", "As 1.977 4.256 55.275", "In 2.088 2.089 56.762", "In 6.265 6.265 56.762", "Al 2.088 6.265 56.719", "Al 6.265 2.088 56.719", "As 4.288 2.112 58.193", "As 0.112 6.289 58.193", "As 4.064 6.241 58.193", "As -0.112 2.065 58.193"], "doped": ["In 0.017 -0.051 0.852", "In 4.194 4.125 0.852", "In 4.194 -0.052 0.802", "In 0.018 4.125 0.803", "P 2.117 -0.031 2.301", "P 6.295 4.146 2.302", "P 6.270 -0.070 2.302", "P 2.094 4.107 2.302", "In 2.106 2.038 3.795", "In 6.282 6.215 3.796", "In 2.106 6.215 3.756", "In 6.283 2.038 3.757", "P 4.203 2.042 5.248", "P 0.027 6.219 5.248", "P 4.184 6.214 5.248", "P 0.008 2.036 5.248", "In 0.018 -0.049 6.724", "In 4.194 4.128 6.723", "In 4.194 -0.049 6.719", "In 0.018 4.127 6.717", "P 2.107 -0.046 8.195", "P 6.284 4.130 8.191", "P 6.282 -0.051 8.194", "P 2.105 4.126 8.194", "In 2.106 2.041 9.670", "In 6.283 6.215 9.666", "In 2.106 6.216 9.665", "In 6.283 2.041 9.662", "P 4.197 2.042 11.138", "P 0.017 6.216 11.138", "P 4.195 6.215 11.138", "P 0.015 2.042 11.138", "In 0.014 -0.048 12.607", "In 4.196 4.129 12.614", "In 4.199 -0.048 12.607", "In 0.017 4.129 12.614", "P 2.106 -0.048 14.072", "P 6.283 4.129 14.091", "P 6.283 -0.048 14.086", "P 2.106 4.129 14.086", "In 2.106 2.033 15.549", "In 6.283 6.219 15.563", "In 2.106 6.225 15.550", "In 6.283 2.039 15.562", "P 4.188 2.031 17.028", "P 0.024 6.224 17.029", "P 4.189 6.226 17.029", "P 0.025 2.034 17.028", "In 0.021 -0.048 18.514", "In 4.175 4.128 18.483", "In 4.194 -0.048 18.518", "In 0.038 4.128 18.489", "P 2.106 -0.050 19.999", "P 6.280 4.126 19.917", "P 6.286 -0.047 19.989", "P 2.109 4.128 19.988", "In 2.107 2.041 21.471", "In 6.282 6.179 21.415", "In 2.108 6.213 21.476", "In 6.282 2.076 21.421", "P 4.217 2.060 22.922", "P -0.010 6.171 22.917", "P 4.224 6.191 22.921", "P -0.005 2.083 22.919", "In -0.103 -0.050 24.304", "In 4.200 4.126 24.439", "In 4.314 -0.052 24.355", "In 0.015 4.128 24.477", "Sb 2.082 -0.075 25.957", "P 6.265 4.115 25.944", "P 6.306 -0.039 25.937", "P 2.127 4.137 25.947", "In 2.102 2.164 27.536", "In 6.281 6.214 27.402", "In 2.104 6.074 27.600", "In 6.279 2.039 27.450", "As 4.203 1.943 29.072", "As -0.052 6.071 29.081", "As 4.256 6.295 29.077", "As 0.000 2.169 29.077", "In 0.019 -0.056 30.476", "In 4.235 4.118 30.534", "Al 4.200 -0.057 30.523", "Al -0.019 4.118 30.576", "As 2.186 -0.168 31.962", "As 6.364 4.010 32.047", "As 6.208 0.057 31.974", "As 2.028 4.231 31.970", "In 2.103 2.030 33.412", "In 6.282 6.230 33.442", "Al 2.104 6.209 33.453", "Al 6.281 2.015 33.486", "As 4.262 1.932 34.912", "As 0.103 6.120 34.911", "As 4.105 6.304 34.909", "As -0.055 2.114 34.913", "In 0.024 -0.060 36.377", "In 4.190 4.119 36.363", "Al 4.186 -0.059 36.380", "Al 0.018 4.118 36.370", "As 2.194 -0.150 37.846", "As 6.368 4.027 37.827", "As 6.193 0.032 37.831", "As 2.017 4.211 37.832", "In 2.105 2.034 39.296", "In 6.281 6.205 39.290", "Al 2.105 6.204 39.302", "Al 6.281 2.031 39.293", "As 4.283 1.942 40.757", "As 0.102 6.116 40.757", "As 4.106 6.295 40.758", "As -0.074 2.121 40.756", "In 0.016 -0.058 42.217", "In 4.194 4.118 42.220", "Al 4.194 -0.058 42.217", "Al 0.015 4.118 42.220", "As 2.194 -0.147 43.678", "As 6.371 4.030 43.683", "As 6.192 0.032 43.680", "As 2.015 4.208 43.680", "In 2.105 2.030 45.141", "In 6.282 6.208 45.142", "Al 2.105 6.208 45.140", "Al 6.282 2.030 45.142", "As 4.283 1.943 46.603", "As 0.106 6.121 46.603", "As 4.103 6.297 46.603", "As -0.072 2.120 46.604", "In 0.017 -0.057 48.068", "In 4.193 4.120 48.067", "Al 4.194 -0.057 48.062", "Al 0.017 4.120 48.062", "As 2.197 -0.144 49.526", "As 6.373 4.033 49.526", "As 6.190 0.033 49.526", "As 2.014 4.209 49.526", "In 2.106 2.033 50.990", "In 6.282 6.210 50.990", "Al 2.106 6.210 50.985", "Al 6.282 2.033 50.985", "As 4.286 1.955 52.449", "As 0.109 6.132 52.449", "As 4.102 6.290 52.449", "As -0.075 2.114 52.449", "In 0.017 -0.054 53.932", "In 4.194 4.123 53.932", "Al 4.194 -0.054 53.890", "Al 0.017 4.123 53.890", "As 2.216 -0.131 55.372", "As 6.393 4.046 55.371", "As 6.171 0.026 55.372", "As 1.994 4.202 55.372", "In 2.105 2.035 56.855", "In 6.282 6.212 56.855", "Al 2.105 6.212 56.810", "Al 6.282 2.036 56.810", "As 4.306 2.061 58.282", "As 0.129 6.238 58.282", "As 4.081 6.189 58.282", "As -0.096 2.013 58.282"]}, "run_times": ["r²SCAN relaxation in our DFT code, 7 runs (160 atoms): 196 to 332 s each on 16 vCPUs (AMD EPYC).", "search of the dopant's sites with the learned potential PET-MAD (160 atoms): 174 s on 16 vCPUs (AMD EPYC).", "r²SCAN single point in our DFT code, 19 runs (2 to 160 atoms): 6 to 558 s each on 16 vCPUs (AMD EPYC, Intel Xeon).", "HSE06 single point in our DFT code, 10 runs (160 atoms): 149 to 196 s each on 32 vCPUs (AMD EPYC).", "HSE06 single point in our DFT code, 2 runs (2 atoms): 7 to 9 s each on 16 vCPUs (AMD EPYC).", "r²SCAN relaxation in our DFT code, 4 runs (320 atoms): 171 to 418 s each on 32 vCPUs (AMD EPYC).", "r²SCAN single point in our DFT code, 4 runs (320 atoms): 227 to 450 s each on 32 vCPUs (AMD EPYC).", "r²SCAN band edges of a bulk crystal in our DFT code, 4 runs (2 to 8 atoms): 5 to 17 s each on 16 vCPUs (AMD EPYC).", "HSE06 band edges of a bulk crystal in our DFT code, 2 runs (2 to 8 atoms): 9 to 32 s each on 16 vCPUs (AMD EPYC)."]}